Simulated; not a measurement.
{"title": "A matched pair for the selective deposition of Cu: Cu(dmap)₂, with BuSH as the inhibitor, on Cu(111) and on SiO₂", "precursor": "Cu(dmap)₂ [bis(1-dimethylamino-2-propoxo)copper]", "inhibitor": "BuSH [butanethiol]", "co-reactant": "H₂ [hydrogen]", "series": ["Selective deposition: each precursor, after BuSH [butanethiol], on two surfaces. The first is bare Cu(111), and the second is amorphous SiO₂ with 4.1 OH per nm²"], "method": "Plane-wave PAW DFT, on periodic slabs. Learned potentials quenched any glass and proposed the poses and paths, and r²SCAN+rVV10 refined the lowest, so it gives the structures, bond lengths and charges. The other functionals' energies are single points on those structures, with hybrids only where the slab has a gap. A lower pose or path may exist, and only a few sorts of first reaction were searched. On a layer those were up to three sorts at what is left of the surface, and one attack on the inhibitor.", "known_errors": "Such calculations failed our test of whether they predict a measured selectivity. A kinetic rule, which we fixed beforehand, turned their energies into a call of growth on one surface, on the other, or with no selectivity. It was right for 22 of 50 published cases (44%), where always saying “no selectivity” is right for 25. Of the 25 selective cases it got 6 and had 3 backwards, and it called 9 of the other 25 selective. Where all the functionals agreed it was right for 19 of 38. On 24 further cases it got 11, as does that same guess. This tests the slabs, the energies and that rule together, and says nothing of any one energy's accuracy. The simpler comparisons of rates that are given here weren't tested themselves, and neither they nor the methods' agreement should be read as a forecast of whether or where a film grows. Each surface is one small, ideal patch, which is taken to stay as it is. A rate is that of the most reactive site that was found, however scarce, so a face with few such sites can seem as reactive as one with many. Steps, grain boundaries, dirt, later reactions, the precursor's decomposition in the gas and the growth of nuclei are left out, so a ratio of first steps' rates isn't a film's selectivity. This method's transition states missed our check against measurements: r²SCAN+rVV10 put 18 of 19, mostly of small molecules on silicon and metals, lower against the gas than experiments do, and was off by 0.38 eV on average (76% of their mean size, or 3.7 decades in a rate at 250 °C), and rev-vdW-DF2 by 0.30 eV (59%). A second check judged r²SCAN+rVV10's mean errors by pass marks that we fixed beforehand. Its measurements are mostly of small molecules, and its desorptions mostly of weakly bound ones, near 200 K. The 55 free-energy barriers to desorption from metals were 22% off, mostly too high, which passes, but is no better than guessing one value for all (rev-vdW-DF2 was 30% off, mostly too low, and misses). Without Au and Ag r²SCAN+rVV10's error is 32%, which would miss. The 31 on bare oxides and graphite were 18% off, which passes (rev-vdW-DF2 was 29% off, and misses). The 20 prefactors of desorption were 1.5 decades off, mostly too high, which only just passes, but is no better than guessing one value for all. The 16 free-energy barriers to a first reaction on metals were 26% off, mostly too low, which misses (rev-vdW-DF2 was 26% off, mostly too low, and misses). The 14 free-energy barriers to a layer's decomposition on metals were 51% off, mostly too high, which misses, and is no better than guessing one value for all (rev-vdW-DF2 was 50% off, and misses). The worst was four times too high, in a perfect layer that left its fragments no free site, and 3 more layers gave no value. The 10 chances that a precursor reacts at a collision were 4.2 decades off, too high in 8, which misses, and is no better than guessing one value for all (rev-vdW-DF2 was 4.0 decades off, too high in 8, and misses). About half of those references are our estimates from the dose that saturates a face, whereas the calculation is for its best site. The 12 chances that H₂ or CH₄ reacts at a collision with a metal were 1.6 decades off, too high in 12, which passes (rev-vdW-DF2 was 1.0 decades off, too high in 10, and passes). The 43 full layers' densities were 27% off, which misses. On metals the outcome was right for 42 of 43 molecules that react on heating, and 18 of 27 that leave whole, which misses. Another 5 of its slowest cases hadn't ended. No rate was checked for a precursor of Mo, Ru or Hf, on a native oxide, or for any precursor on a layer. The SiO₂ slab isn't in its lowest form. The values here count from the slab as it was prepared, unless they say otherwise.", "definitions": "Energies are electronic ones, in eV, with no zero-point term. A binding energy, a top and a reaction energy count from the surface and the molecule apart, and are negative where they lie lower. A reaction's top is its highest saddle, or what stands in for one, and its products may lie higher still. Its barrier is that top above the whole molecule's bound state, as it's given. No barrier was searched between that state and the gas or a path's start, so the desorption barrier is taken as the binding's size. A reaction's values are those of the site where its path was followed, and its product may lie lower at another. A table of the fastest reaction's rates takes each method's own fastest at each temperature. But on a layer each reaction's way in from the gas was followed too, and gives the top where it's the harder step. A layer's loss counts from the intact layer, with any co-reactant apart. It's that of one of the better-held molecules, so a weaker one may go sooner, and the last ones later. A method that has no value for it is given r²SCAN+rVV10's in the fates. Those and the uptakes are a freshly dosed layer's, before any co-reactant. A star marks what is bound to the surface, and ·H a molecule or ligand that has taken up a hydrogen.", "rates": {"about": "Rates are by transition-state theory, from each named method's energies on r²SCAN+rVV10's structures, with a value for each temperature. The spread is the range of the methods' logarithms. rev-vdW-DF2 and optB88-vdW are close kin, so their agreement shows little. Gases are ideal, with their translation, rigid rotation, symmetry number and spin. Calculated vibrations are r²SCAN+rVV10's harmonic ones, of the whole molecule and of the surface's light atoms that it engages. A small imaginary one counts as real, and any under 50 cm⁻¹ is raised to that. Estimated vibrations come from a rule of ours, which turns a gas's rigid motions into soft vibrations and is fitted to calculated ones, so their prefactors are only typical ones. On 919 calculated states, most of them outside that fit, it misses the free energy's thermal part by 12% on average (about 13-fold in a rate at 280 °C), and by far more with bulky ligands, so it's shifted to match a like calculated state where there is one. For a bulky precursor that is bonded or reacting on an insulator's layer, that shift instead comes from fits of ours to how tightly its structure is held, made on about 4,000 calculated states. With each face left out in turn, they miss those states' thermal part by 5% on average (about threefold in a rate at 250 °C). They're less sure in the most crowded states, and at a top that is no saddle. On a conductor's layer the same fits are used, and are less sure, since they were made on insulators. They're corrected there by half of their mean miss on the clean face, for that precursor or else for others. Every site is taken to cover 0.2 nm², to match the calculated one, to ignore its neighbours and to trap each molecule that strikes it while it's empty. Desorption follows from that by detailed balance. “At once” marks a constant over kT/h, about 10¹³ s⁻¹, where this theory fails and no spread is given. A reaction's rate is how fast an unreacted site is converted for good, if that were its only reaction. A product can fall back until its by-product leaves, or until a further step uses it up, which is assumed to take a second. Only the time that a site spends unreacted is counted, so a rate can exceed that step's. A layer's group that leaves as a molecule counts as lost only once it's in the gas. An H atom that splits off an arriving molecule on a metal is assumed not to return. The rate includes the wait for a molecule, so it can't exceed the collisions, and methods that all reach that limit may still differ on the barrier. Tunnelling, other conformers and a weakly bound molecule's free gliding are left out, so the spread isn't the whole error. These are single steps on an ideal face, and not rates of growth.", "celsius": [150, 250, 350], "pressures_Pa": {"precursor": 10, "inhibitor": 100, "co-reactant": 100}}, "surfaces": {"Cu(111)": {"is": "bare Cu(111)", "work_function_eV": {"r²SCAN+rVV10": 4.94}}, "SiO₂": {"is": "amorphous SiO₂ with 4.1 OH per nm²", "note": "This is one patch of 1.5 nm² of one glass, whose sites differ from each other and from other patches'. It has strained small rings, and hollows about 5 Å deep.", "slab's_band_edges_from_the_vacuum_eV": {"r²SCAN+rVV10": {"highest_filled": -8.15, "lowest_empty": -1.93}, "HSE06-D3(BJ)": {"highest_filled": -9.09, "lowest_empty": -1.75}}}}, "precursor_on_the_clean_surfaces": {"Cu(111)": {"cell": "1.48 nm², 108 atoms before the gas, 3×3 k-points and 540 eV", "doubts": ["Some of these results are doubtful; see the notes after them."], "whole_molecule": {"held_by": "2 bonds between its O and the face's Cu and 2 bonds between its Cu and the face's Cu", "shortest_distances_Å": {"its O to the face's Cu": 2.02, "its Cu to the face's Cu": 2.55}, "its_most_stretched_bond": "Cu–N, by 16%", "bader_charge_of_the_bound_molecule_e": -0.39, "binding_energy_eV": {"r²SCAN+rVV10": -2.65, "rev-vdW-DF2": -2.21, "optB88-vdW": -2.45, "spread": "0.44 eV (17%)"}, "vibrations": "calculated", "desorption": {"log10_prefactor_per_second_at_250_C": 18.5, "log10_rate_constant_per_second": {"r²SCAN+rVV10": [-12.7, -6.7, -2.7], "rev-vdW-DF2": [-7.4, -2.4, 0.9], "optB88-vdW": [-10.3, -4.7, -1.0], "spread": [5.3, 4.3, 3.6]}}}, "fastest_reaction_by_r²SCAN+rVV10_at_250_C": {"equation": "Cu(dmap)₂ → Cu(dmap)* + dmap*", "doubts": ["Some of these results are doubtful; see the notes after them."], "sort": "scission of its Cu–dmap bond", "lengths_at_its_top_Å": {"Cu–O, parting": 2.45, "Cu–N, parting": 2.14}, "bader_charge_of_the_gas's_atoms_at_its_end_e": -0.77, "barrier_eV": {"r²SCAN+rVV10": 0.47, "rev-vdW-DF2": 0.53, "optB88-vdW": 0.54, "spread": "0.07 eV (15%)"}, "top_eV": {"rev-vdW-DF2": -1.68, "optB88-vdW": -1.91}, "reaction_energy_eV": {"r²SCAN+rVV10": -3.13, "rev-vdW-DF2": -2.56, "optB88-vdW": -2.79, "spread": "0.57 eV (18%)"}, "vibrations": "calculated", "log10_prefactor_per_second_at_250_C": 12.9, "notes_on_the_results": {"doubts": ["By r²SCAN+rVV10 at 250 °C its product mostly falls back, so its rate rests on the assumed further step, and would be higher if that is quicker, as when its parts move apart on the metal or one of them desorbs.", "One of its bonds parts where no saddle was located, so its saddle is that of another stage.", "Its reaction energy is that of a lower form of the product, to which no way was calculated."]}}, "log10_rate_of_the_fastest_reaction_per_site_per_second": {"r²SCAN+rVV10": [4.1, 3.6, 4.0], "rev-vdW-DF2": [3.3, 3.7, 4.1], "optB88-vdW": [3.1, 3.4, 4.1], "spread": [1.0, 0.3, 0.1]}, "other_reactions": [{"equation": "Cu(dmap)₂ → C₁₀H₂₃CuN₂O₂* + H*, by C–H scission", "doubts": ["Some of these results are doubtful; see the notes after them."], "r²SCAN+rVV10": {"reaction_energy_eV": -2.31}, "notes_on_the_results": {"doubts": ["Its reaction energy is that of a lower form of the product, to which no way was calculated."]}}], "notes_on_the_results": {"doubts": ["The lowest pose, at -2.88 eV in r²SCAN+rVV10, has one of the molecule's own bonds open. It isn't taken as the bound molecule, as a reaction's path opens such a bond on its way. That can be easy, and a molecule that settles in that pose is held more firmly, and may face higher barriers, than is given."]}}, "SiO₂": {"cell": "1.45 nm², 101 atoms before the gas, 1×1 k-points and 540 eV", "whole_molecule": {"held_by": "2 hydrogen bonds between its O and the face's H", "shortest_distances_Å": {"its O to the face's H": 1.37}, "bader_charge_of_the_bound_molecule_e": 0.2, "binding_energy_eV": {"r²SCAN+rVV10": -2.03, "rev-vdW-DF2": -1.91, "optB88-vdW": -2.25, "HSE06-D3(BJ)": -2.11, "ωB97M-V": -2.01, "spread": "0.34 eV (17%)"}, "vibrations": "calculated", "desorption": {"log10_prefactor_per_second_at_250_C": 20.0, "log10_rate_constant_per_second": {"r²SCAN+rVV10": [-3.9, 0.7, 3.8], "rev-vdW-DF2": [-2.4, 1.9, 4.8], "optB88-vdW": [-6.4, -1.4, 2.0], "HSE06-D3(BJ)": [-4.8, -0.1, 3.2], "ωB97M-V": [-3.6, 1.0, 4.0], "spread": [4.0, 3.3, 2.8]}}}, "fastest_reaction_by_r²SCAN+rVV10_at_250_C": {"equation": "O–H* + Cu(dmap)₂ → O–Cu(dmap)* + Hdmap", "sort": "exchange of its dmap with the face's O–H", "reaction_energy_with_the_by_product_in_the_gas_eV": {"r²SCAN+rVV10": -0.61, "rev-vdW-DF2": -0.71, "optB88-vdW": -0.88, "HSE06-D3(BJ)": -0.87, "ωB97M-V": -0.67, "spread": "0.27 eV (44%)"}, "desorption_barrier_of_the_by_product_eV": {"r²SCAN+rVV10": 1.17, "rev-vdW-DF2": 0.89, "optB88-vdW": 1.08, "HSE06-D3(BJ)": 1.02, "ωB97M-V": 1.24, "spread": "0.35 eV (30%)"}, "vibrations": "calculated", "notes_on_the_results": {"doubts": ["Its energy rises all the way to its products, with no transition state."]}}, "log10_rate_of_the_fastest_reaction_per_site_per_second": {"r²SCAN+rVV10": [2.5, 4.1, 4.1], "rev-vdW-DF2": [4.2, 4.1, 4.1], "optB88-vdW": [3.2, 4.1, 4.1], "HSE06-D3(BJ)": [4.1, 4.1, 4.1], "ωB97M-V": [3.4, 4.1, 4.1], "spread": [1.7, 0.0, 0.0]}}}, "inhibitor_on_the_clean_surfaces": {"Cu(111)": {"cell": "0.88 nm², 64 atoms before the gas, 4×4 k-points and 510 eV", "whole_molecule": {"held_by": "1 bond between its S and the face's Cu", "shortest_distances_Å": {"its S to the face's Cu": 2.34}, "bader_charge_of_the_bound_molecule_e": 0.05, "binding_energy_eV": {"r²SCAN+rVV10": -1.14, "rev-vdW-DF2": -0.9, "optB88-vdW": -1.0, "spread": "0.24 eV (21%)"}, "vibrations": "calculated", "desorption": {"log10_prefactor_per_second_at_250_C": 17.3, "log10_rate_constant_per_second": {"r²SCAN+rVV10": [4.6, 7.0, 8.7], "rev-vdW-DF2": [7.4, 9.3, 10.6], "optB88-vdW": [6.3, 8.4, 9.9], "spread": [2.8, 2.3, 1.9]}}}, "fastest_reaction_by_r²SCAN+rVV10_at_250_C": {"equation": "BuSH → SBu* + H*, by S–H scission", "doubts": ["Some of these results are doubtful; see the notes after them."], "sort": "scission of its S–H bond", "lengths_at_its_top_Å": {"S–H, parting": 1.67}, "bader_charge_of_the_gas's_atoms_at_its_end_e": -0.68, "barrier_eV": {"r²SCAN+rVV10": 0.41, "rev-vdW-DF2": 0.47, "optB88-vdW": 0.56, "spread": "0.15 eV (37%)"}, "top_eV": {"r²SCAN+rVV10": -0.73, "rev-vdW-DF2": -0.43, "optB88-vdW": -0.44, "spread": "0.30 eV (41%)"}, "vibrations": "calculated", "log10_prefactor_per_second_at_250_C": 13.1, "notes_on_the_results": {"doubts": ["Its reaction energy is that of a lower form of the product, to which no way was calculated."]}}, "log10_rate_of_the_fastest_reaction_per_site_per_second": {"r²SCAN+rVV10": [5.4, 5.4, 5.3], "rev-vdW-DF2": [5.4, 5.2, 4.8], "optB88-vdW": [5.4, 5.2, 4.8], "spread": [0.0, 0.2, 0.5]}, "other_reactions": [{"equation": "BuSH → SH* + C₄H₉*", "doubts": ["Some of these results are doubtful; see the notes after them."], "notes_on_the_results": {"doubts": ["At 250 °C its product mostly falls back.", "Its reaction energy is that of a lower form of the product, to which no way was calculated."]}}]}, "SiO₂": {"cell": "1.45 nm², 101 atoms before the gas, 1×1 k-points and 540 eV", "whole_molecule": {"held_by": "2 hydrogen bonds between its S and the face's H", "shortest_distances_Å": {"its S to the face's H": 2.17}, "bader_charge_of_the_bound_molecule_e": 0.09, "binding_energy_eV": {"r²SCAN+rVV10": -0.94, "rev-vdW-DF2": -0.9, "optB88-vdW": -1.14, "HSE06-D3(BJ)": -1.03, "ωB97M-V": -0.94, "spread": "0.24 eV (26%)"}, "vibrations": "calculated", "desorption": {"log10_prefactor_per_second_at_250_C": 17.4, "log10_rate_constant_per_second": {"r²SCAN+rVV10": [7.6, 9.5, 10.8], "rev-vdW-DF2": [8.1, 9.9, 11.1], "optB88-vdW": [5.2, 7.5, 9.1], "HSE06-D3(BJ)": [6.5, 8.6, 10.0], "ωB97M-V": [7.6, 9.5, 10.8], "spread": [2.9, 2.4, 2.0]}}}, "fastest_reaction_by_r²SCAN+rVV10_at_250_C": {"equation": "OH* + BuSH → SBu* + H₂O", "sort": "condensation of its S–H with the face's O–H group", "lengths_at_its_top_Å": {"S–H, parting": 1.68, "Si–O, parting": 1.74, "H–O, forming": 1.16, "Si–S, forming": 2.47}, "barrier_eV": {"r²SCAN+rVV10": 1.61, "rev-vdW-DF2": 1.58, "HSE06-D3(BJ)": 1.64, "ωB97M-V": 1.73}, "top_eV": {"r²SCAN+rVV10": 0.67, "rev-vdW-DF2": 0.68, "optB88-vdW": 0.47, "HSE06-D3(BJ)": 0.61, "ωB97M-V": 0.79, "spread": "0.32 eV (48%)"}, "desorption_barrier_of_the_by_product_eV": {"r²SCAN+rVV10": 0.2, "rev-vdW-DF2": 0.06, "optB88-vdW": 0.13, "HSE06-D3(BJ)": 0.06, "ωB97M-V": 0.17, "spread": "0.14 eV (70%)"}, "vibrations": "calculated", "log10_prefactor_per_second_at_250_C": 11.9}, "log10_rate_of_the_fastest_reaction_per_site_per_second": {"r²SCAN+rVV10": [-8.5, -7.0, -5.9], "rev-vdW-DF2": [-8.6, -7.1, -6.0], "optB88-vdW": [-6.6, -5.1, -4.3], "HSE06-D3(BJ)": [-7.8, -6.4, -5.4], "ωB97M-V": [-10.0, -8.1, -6.9], "spread": [3.4, 3.0, 2.6]}, "other_reactions": [{"equation": "BuSH → SBu* + H*, by S–H scission, opening one of the face's Si–O bonds", "notes_on_the_results": {"doubts": ["At 250 °C its product mostly falls back.", "A path with a saddle 0.12 eV lower was passed over, for its poorer product or its other stages."]}}]}}, "inhibitor_layers": {"Cu(111)": {"form": "a layer of C₄H₉S from BuSH, held by S–Cu bonds (BuSH → C₄H₉S* + ½ H₂)", "molecules_in_the_cell": 9, "molecules_per_nm2": 6.1, "height_Å": 7.9, "bonds_to_the_face": {"S–Cu": {"for_each_molecule": 3.0, "mean_Å": 2.31}}, "share_of_the_face_hidden_from_above": 0.97, "widest_opening_from_above_Å": 0.4, "widest_opening_with_one_missing_Å": 2.2, "energy_of_adding_the_first_eV": {"r²SCAN+rVV10": -1.59, "rev-vdW-DF2": -1.2, "optB88-vdW": -1.23, "spread": "0.39 eV (25%)"}, "loss_by_heat": {"equation": "C₄H₉S* → C₄H₉* + S*", "doubts": ["Some of these results are doubtful; see the notes after them."], "top_eV": {"r²SCAN+rVV10": 1.55, "rev-vdW-DF2": 1.43, "optB88-vdW": 1.41, "spread": "0.14 eV (9%)"}, "reaction_energy_eV": {"r²SCAN+rVV10": 1.39, "rev-vdW-DF2": 1.29, "optB88-vdW": 1.25, "spread": "0.14 eV (10%)"}, "vibrations": "calculated and estimated", "log10_rate_of_crossing_its_top_per_molecule_per_second": {"r²SCAN+rVV10": [-5.1, -1.6, 0.7], "rev-vdW-DF2": [-3.7, -0.5, 1.7], "optB88-vdW": [-3.4, -0.3, 1.9], "spread": [1.7, 1.3, 1.2]}, "notes_on_the_results": {"doubts": ["By r²SCAN+rVV10 at 250 °C its product mostly falls back, so its rate of crossing is an upper limit on its decomposing by this path.", "In C₄H₉S* → C₄H₉* + S* nothing was followed to the gas. Its products lie where the path ended, which may be far above their lowest places. So the molecule may decompose nearly as fast as it crosses that top."]}}, "loss_by_H₂": {"equation": "C₄H₉S* + H₂ → BuSH + H*", "top_eV": {"r²SCAN+rVV10": 1.17, "rev-vdW-DF2": 1.17, "optB88-vdW": 1.22, "spread": "0.05 eV (4%)"}, "reaction_energy_with_the_by_product_in_the_gas_eV": {"r²SCAN+rVV10": 1.69, "rev-vdW-DF2": 1.47, "optB88-vdW": 1.7, "spread": "0.23 eV (14%)"}, "the_same_with_the_product_settled_to_a_lower_form_which_the_rates_do_not_use_eV": {"r²SCAN+rVV10": 1.4, "rev-vdW-DF2": 1.22, "optB88-vdW": 1.45, "spread": "0.23 eV (16%)"}, "vibrations": "calculated", "notes_on_the_results": {"doubts": ["This is of H₂'s binding. No bound state of the whole molecule was found."]}}}, "SiO₂": {"form": "a layer of C₄H₉S from BuSH, held by S–Si bonds, in place of some of the face's OH (BuSH + OH* → C₄H₉S* + H₂O)", "molecules_in_the_cell": 5, "molecules_per_nm2": 3.4, "height_Å": 3.5, "bonds_to_the_face": {"S–Si": {"for_each_molecule": 1.0, "mean_Å": 2.11}}, "share_of_the_face_hidden_from_above": 0.94, "widest_opening_from_above_Å": 1.6, "widest_opening_with_one_missing_Å": 2.4, "face's_protons_left_in_the_cell": {"O–H": 1}, "energy_of_adding_the_first_eV": {"r²SCAN+rVV10": 0.24, "rev-vdW-DF2": 0.19, "optB88-vdW": 0.06, "HSE06-D3(BJ)": 0.06, "ωB97M-V": 0.2, "spread": "0.18 eV (75%)"}, "notes_on_the_results": {"doubts": ["By r²SCAN+rVV10 this form wouldn't be taken up in 100 s at 100 Pa and then stay for a second, between 100 and 300 °C, so the layer may not form.", "At 200 °C, with the inhibitor at 100 Pa and what it gives off at 0.1 Pa, this layer's free energy is about 1.7 eV a cell above that of the clean face, by r²SCAN+rVV10 and a lone molecule's thermal terms. So it would fill only with more of the inhibitor, or less of that gas."]}}}, "precursor_on_a_full_layer": {"Cu(111)": {"note": "These take the layer as given, though r²SCAN+rVV10 doesn't show it to stay at 350 °C.", "cell": "1.48 nm², with 234 atoms in the slab and its layer, 2×2 k-points and a cutoff of 540 eV", "not_searched": ["The products of scission of its Cu–dmap bond didn't keep their bonds as DFT relaxed them."], "whole_molecule": {"held_by": "no bond or hydrogen bond, going by distances", "shortest_distances_Å": {"its H to an inhibitor's C": 2.64}, "height_of_its_Cu_above_the_undisturbed_layer's_highest_heavy_atom_Å": 3.8, "bader_charge_of_the_bound_molecule_e": 0.01, "binding_energy_eV": {"r²SCAN+rVV10": -0.57, "rev-vdW-DF2": -0.53, "optB88-vdW": -0.84, "spread": "0.31 eV (54%)"}, "vibrations": "estimated", "desorption": {"log10_rate_constant_per_second": {"r²SCAN+rVV10": ["at once", "at once", "at once"], "rev-vdW-DF2": ["at once", "at once", "at once"], "optB88-vdW": [10.6, 12.3, "at once"]}}}, "fastest_reaction_by_r²SCAN+rVV10_at_250_C": {"equation": "[C₄H₉S]* + Cu(dmap)₂ → dmap* + [C₄H₉S]Cu(dmap)*, where the inhibitor's group is in square brackets", "doubts": ["Its way in between the inhibitors wasn't followed all the way from the gas, and may have a higher point.", "Some of these results are doubtful; see the notes after them."], "sort": "an attack at the S that anchors the inhibitor, with a ligand going to the face's Cu", "lengths_at_its_top_Å": {"Cu–O, parting": 3.16, "Cu–N, parting": 2.07, "Cu–S, forming": 2.93}, "vibrations": "estimated", "log10_prefactor_per_second_at_250_C": 12.5, "notes_on_the_results": {"doubts": ["By r²SCAN+rVV10 at 250 °C its product mostly falls back, so its rate rests on the assumed further step, and would be higher if that is quicker.", "Its saddle wasn't followed down to the reactants and the products.", "Its product is a neutral Cu₂C₁₄H₃₃N₂SO₂ with no bond to the face or the layer, which could desorb. That wasn't calculated, so its rate isn't that of anything's staying, and leaves out any escape before that product falls back.", "The surface without what leaves was built afresh from the undisturbed layer, which gave a lower form than the search's own. No path to that form was searched.", "The search drew one of the face's own Cu atoms 8.6 Å up, and the energies include that. No barrier to that was calculated.", "The search drew one of the face's own Cu atoms 8.5 Å up in the products, and the energies include that. No barrier to that was calculated."]}}, "log10_rate_of_the_fastest_reaction_per_site_per_second": {"r²SCAN+rVV10": [-35.0, -31.1, -28.5], "rev-vdW-DF2": [-27.5, -25.1, -23.4], "optB88-vdW": [-21.3, -20.1, -19.2], "spread": [13.7, 11.0, 9.3]}}, "SiO₂": "It wasn't calculated, since this layer isn't shown to stay at any of these temperatures, by any of the methods."}, "precursor_on_a_layer_with_one_molecule_missing": {"Cu(111)": {"note": "These take the layer as given, though r²SCAN+rVV10 doesn't show it to stay at 350 °C.", "cell": "1.48 nm², with 220 atoms in the slab and its layer, 2×2 k-points and a cutoff of 540 eV", "not_searched": ["The products of scission of its Cu–dmap bond didn't keep their bonds as DFT relaxed them."], "whole_molecule": {"held_by": "no bond or hydrogen bond, going by distances", "shortest_distances_Å": {"its H to an inhibitor's H": 2.13}, "height_of_its_Cu_above_the_undisturbed_layer's_highest_heavy_atom_Å": 2.4, "bader_charge_of_the_bound_molecule_e": 0.02, "binding_energy_eV": {"r²SCAN+rVV10": -0.71, "rev-vdW-DF2": -0.58, "optB88-vdW": -0.97, "spread": "0.39 eV (55%)"}, "vibrations": "estimated", "desorption": {"log10_rate_constant_per_second": {"r²SCAN+rVV10": [12.2, "at once", "at once"], "rev-vdW-DF2": ["at once", "at once", "at once"], "optB88-vdW": [9.1, 11.1, 12.4]}}}, "fastest_reaction_by_r²SCAN+rVV10_at_250_C": {"equation": "Cu(dmap)₂ → C₁₀H₂₃CuN₂O₂* + H*, by C–H scission", "doubts": ["Some of these results are doubtful; see the notes after them."], "sort": "scission of one of its C–H bonds", "lengths_at_its_top_Å": {"C–H, parting": 1.73}, "barrier_eV": {"r²SCAN+rVV10": 1.94, "rev-vdW-DF2": 1.78, "optB88-vdW": 1.73, "spread": "0.21 eV (11%)"}, "reaction_energy_eV": {"r²SCAN+rVV10": 0.75, "rev-vdW-DF2": 0.7, "optB88-vdW": 0.29, "spread": "0.46 eV (61%)"}, "vibrations": "estimated", "log10_prefactor_per_second_at_250_C": 12.2, "notes_on_the_results": {"doubts": ["By r²SCAN+rVV10 at 250 °C its H could return within a second, so its rate holds only if that H is carried off.", "Its saddle wasn't followed down to the reactants and the products.", "Its product is a neutral CuC₁₀H₂₃N₂O₂ with no bond to the face or the layer, which could desorb. That wasn't calculated, so its rate isn't that of anything's staying, and leaves out any escape before that product falls back."]}}, "log10_rate_of_the_fastest_reaction_per_site_per_second": {"r²SCAN+rVV10": [-17.4, -14.7, -12.8], "rev-vdW-DF2": [-17.0, -14.4, -12.6], "optB88-vdW": [-11.7, -10.1, -9.0], "spread": [5.7, 4.6, 3.8]}}, "SiO₂": "It wasn't calculated, since this layer isn't shown to stay at any of these temperatures, by any of the methods."}, "comparison": {"about": "These are calculated steps on ideal slabs, and no forecast of whether or where a film grows, even where the methods agree. A rule that we built on such steps called 22 of 50 published cases of selective deposition rightly (44%), where always saying “no selectivity” gets 25. What follows comes from the same states as the rates above. The precursor's uptake is how often an empty site gains it for at least a second. Where the bound molecule stays that long, every collision is assumed to count, less any that a calculated saddle before that state turns back. Otherwise it's the collisions times the chance of its likeliest reaction that leaves its central atom there. It has a range where a product can fall back or carry that atom off, or where the whole molecule, if it ignored its neighbours, would fill most sites but leaves within a second, as the further step that uses that state up takes a second or no time. Where r²SCAN+rVV10 has a by-product leave within that second, its calculated exit is the further step, and gives no range. By our own criterion the inhibitor stays where a lone molecule takes the layer's form within 100 s at 100 Pa, and then can't return to the gas within a second. A form that loses an H to a metal, or an acidic one to a bare metallic nitride's N or a metal's adsorbed O (whose hop to the metal is assumed), stays instead unless it's over 0.2 eV uphill in free energy, with that H adsorbed or gone as H₂ at 0.1 Pa, and always where we lack the H's energy. The layer is then taken to be complete, unless heat removes one of its molecules, or takes one over the top of a scission on a metal (other than a β hydrogen's), within a second, which may only thin it, and the precursor then has no rate. Nor has it where a form that wouldn't last crosses such a top, or loses one of two fragments other than H, sooner than it returns to the gas. Otherwise, where no form stays the surface is taken to be clean, though a few molecules may still break there, and where only another form does, whose layer wasn't calculated, the precursor has no rate. A layer is full by our own cut-off on what a further molecule gains, and a missing molecule's site is as it was before the inhibitor came. Further bonds, cross-links and reactions of a molecule's leftover ligands are left out, and only a few sorts of loss were searched. A form that has given off a by-product is assumed not to return, though on a hydroxylated oxide it might, by taking a neighbouring OH's proton.", "the_inhibitor's_fate": {"Cu(111)": {"r²SCAN+rVV10": ["stays", "stays", "may decompose"], "rev-vdW-DF2": ["stays", "stays", "may decompose"], "optB88-vdW": ["stays", "stays", "thins or decomposes"]}, "SiO₂": {"r²SCAN+rVV10": ["reacts too slowly to stay", "reacts too slowly to stay", "reacts too slowly to stay"], "rev-vdW-DF2": ["reacts too slowly to stay", "reacts too slowly to stay", "reacts too slowly to stay"], "optB88-vdW": ["reacts too slowly to stay", "reacts too slowly to stay", "reacts too slowly to stay"], "HSE06-D3(BJ)": ["reacts too slowly to stay", "reacts too slowly to stay", "reacts too slowly to stay"], "ωB97M-V": ["reacts too slowly to stay", "reacts too slowly to stay", "reacts too slowly to stay"]}}, "log10_of_the_precursor's_uptake_on_Cu(111)_over_that_on_SiO₂": {"without the inhibitor": {"r²SCAN+rVV10": [0.0, 0.0, 0.0], "rev-vdW-DF2": [0.0, 0.0, 0.0], "optB88-vdW": [0.0, 0.0, 0.0], "spread": [0.0, 0.0, 0.0]}}, "at_250_C": {"the inhibitor": "By r²SCAN+rVV10, on Cu(111) the inhibitor stays, and on SiO₂ it reacts too slowly to stay. On Cu(111) heat breaks up a better-held molecule of the layer in very roughly 10^2 s (C₄H₉S* → C₄H₉* + S*, +1.4 eV), though its fragments lie so high, where its path ended, that they would nearly always rejoin. What that leaves can differ from the calculated gap. The film's own surface is like Cu(111), so in this model further doses of the inhibitor would fare on the film as they do there.", "without the inhibitor": "By r²SCAN+rVV10, on Cu(111) the precursor binds by 2.7 eV and stays, and is assumed to be taken up at every collision, which is an upper limit, as any barrier on its way in is left out. On SiO₂ the precursor is taken up by reacting (O–H* + Cu(dmap)₂ → O–Cu(dmap)* + Hdmap), at about 10^4 s⁻¹. Its calculated uptake is within tenfold on the two by all 3 methods. It's over 1 s⁻¹ on both by all 3 methods."}}, "run_times": {"about": "Measured hours of all the calculations that this pair draws on, most of which other records share. A card is a GPU.", "programs": ["dft", "dft", "PET-MAD-S 1.6.0", "dft-python", "simple-dftd3 1.7"], "r²SCAN+rVV10": {"core_hours": 3783.62}, "rev-vdW-DF2": {"core_hours": 262.2}, "optB88-vdW": {"core_hours": 292.96}, "HSE06-D3(BJ)": {"core_hours": 9.07, "card_hours": 0.09}, "ωB97M-V": {"core_hours": 27.86, "card_hours": 0.15}, "searches, and other runs": {"core_hours": 932.31, "card_hours": 0.24}}}